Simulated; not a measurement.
{"formula": "La2Ag4InGa3", "space_group": "P-4m2", "property": "relaxed structure and formation energy", "method": {"name": "r²SCAN", "program": "dft", "known_error": "On alloys and other crystals with few anions or none in our tests, it missed measured formation enthalpies by 0.05 eV per atom and volumes by 1.5% on average. Its competing phases and elements may have used any of our builds. Put on one zero, their energies agreed within 0.13 meV per atom in nine of ten, but about one magnetic run in fifty ended in another state."}, "notes": ["A learned potential took the relaxation's first steps, and DFT finished it. No distortion of lower symmetry was looked for, except any that an order of spins or orbitals brings, so the crystal may be unstable against one.", "The hull is built from a list of measured and predicted phases of these elements, in the same method. Most of those were relaxed by a learned potential and then loosely by DFT, which in a few left the potential's cell as it was.", "In our tests the cohesive energies of 22 transition metals missed by 0.4 eV per atom on average, and a compound carries its elements' errors in proportion.", "The states at the Fermi level are averaged over about 0.1 eV.", "A label such as Ag1 counts that element's sites, in the structure's order.", "The formation energy is relative to double hcp La, fcc Ag, tetragonal In and α-Ga.", "Our list of phases has no other structure of this formula, so none was compared."], "values": {"formation_energy_eV_per_atom": -0.414, "energy_above_hull_meV_per_atom": 59, "cohesive_energy_eV_per_atom": 3.44, "band_gap_eV": 0.0, "states_at_fermi_level_per_eV_per_atom": 0.62, "unenhanced_sommerfeld_coefficient_mJ_per_K2_per_mol_of_atoms": 1.46, "density_g_per_cm3": 7.82, "volume_Å3_per_atom": 21.94, "magnetic_order": "none", "dimensions_of_bonding": 3, "is_polar": false, "nearest_neighbours_Å": {"Ag–Ga": 2.54, "Ag–In": 2.73, "La–Ga": 3.38}, "neighbours": {"La": "6 Ga (4 at 3.38 and 2 at 3.64 Å), 8 Ag (4 at 3.40 and 4 at 3.47 Å) and 2 In at 3.64 Å", "Ag1 and Ag2": "4 Ga at 2.64 Å, 4 Ag at 3.15 Å and 4 La at 3.47 Å [distorted cuboctahedron]", "Ag3": "3 Ga (1 at 2.54 and 2 at 2.73 Å), 2 In at 2.73 Å and 4 La at 3.40 Å", "In": "4 Ag at 2.73 Å, 4 Ga at 3.15 Å and 4 La at 3.64 Å [distorted cuboctahedron]", "Ga1": "4 Ag at 2.73 Å, 4 In at 3.15 Å and 4 La at 3.64 Å [distorted cuboctahedron]", "Ga2": "5 Ag (1 at 2.54 and 4 at 2.64 Å) and 4 La at 3.38 Å"}, "lowest_mixture_of_other_formulas": [{"formula": "LaGa2", "space_group": "P6/mmm", "share_of_atoms": 0.45, "formation_energy_eV_per_atom": -0.819, "structure_is_from": "the Materials Project"}, {"formula": "Ag", "share_of_atoms": 0.3}, {"formula": "La3Ag4In7", "space_group": "C2/m", "share_of_atoms": 0.175, "formation_energy_eV_per_atom": -0.469, "structure_is_from": "Alexandria"}, {"formula": "LaAg4In", "space_group": "F-43m", "share_of_atoms": 0.075, "formation_energy_eV_per_atom": -0.29, "structure_is_from": "Alexandria"}], "energy_above_that_mixture_meV_per_atom": 59}, "structure": {"cell": {"a": 4.451, "c": 11.077}, "sites": [["La", "2g", 0, 0.5, 0.2403], ["Ag", "1a", 0, 0, 0], ["Ag", "1b", 0.5, 0.5, 0], ["Ag", "2g", 0, 0.5, 0.643], ["In", "1c", 0.5, 0.5, 0.5], ["Ga", "1d", 0, 0, 0.5], ["Ga", "2g", 0, 0.5, 0.872]], "relaxed_in": "r²SCAN", "before_relaxation": {"source": "a calculated one from the Alexandria database", "space_group": "P-4m2", "cell": {"a": 4.5, "c": 11.069}, "sites": [["La", "2g", 0, 0.5, 0.2392], ["Ag", "1a", 0, 0, 0], ["Ag", "1b", 0.5, 0.5, 0], ["Ag", "2g", 0, 0.5, 0.6431], ["In", "1c", 0.5, 0.5, 0.5], ["Ga", "1d", 0, 0, 0.5], ["Ga", "2g", 0, 0.5, 0.8722]]}}, "notes_on_the_results": {"notes": ["No lower state came from starting with parallel or opposed spins."]}, "run_times": {"relaxation_and_ground_state": ["The learned potential PET-MAD, first guess at the structure, which DFT may not use (10 atoms): 14 s on 4 vCPUs (Intel Xeon).", "r²SCAN single point, 9 runs: from 12 s (10 atoms, 144 k-points, light settings) to 45 s (20 atoms, 72 k-points, spin-polarised, light settings) on 4 vCPUs (AMD EPYC), summing to 3.9 min.", "r²SCAN single point, 2 runs (20 atoms, 72 k-points, spin-polarised, light settings): 26 to 27 s each on 16 vCPUs (AMD EPYC).", "r²SCAN relaxation (10 atoms, 196 k-points, 5 steps): 12 s on 16 vCPUs (AMD EPYC).", "r²SCAN single point with band energies (10 atoms, 196 k-points, bands at 121 k-points): 14 s on 16 vCPUs (AMD EPYC).", "Together these used 37 vCPU-minutes."]}}